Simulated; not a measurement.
{"formula": "PbTa2V2O11", "space_group": "R-3m", "property": "Bader charges", "method": {"name": "r²SCAN, with Bader's analysis of the density", "program": "our DFT code", "known_error": "In our tests on over 100 crystals, our DFT code's and VASP's mean charges of an element differed by 0.01 e in the median, and by about 0.3 e at most, in perchlorates, where our DFT code's match a calculation with all the electrons."}, "notes": ["Sites are numbered by element in the order of the structure's list, and are given only where an element's atoms differ by 0.05 e or more.", "A Bader charge is not an oxidation state: in a salt it's usually smaller, and in an alloy it also counts how the atoms share the space.", "Our own script averages the atoms' charges, and gives any maximum of the density on a bond between two like atoms of a non-metal or metalloid to those atoms.", "The values leave out spin–orbit coupling.", "The remaining notes are on the crystal's structure and ground state.", "In our tests on thirteen oxides of pentavalent V, the gap in r²SCAN was from 13% narrower than the measured one to 30% wider, and more often wider.", "With spin–orbit coupling a gap in r²SCAN is usually too narrow, so it needn't be nearer the real one than the gap without."], "values": {"mean_charges_e": {"Pb": 1.58, "Ta": 3.1, "V": 2.28, "O": -1.12}, "charges_of_unlike_sites_e": {"O1": -0.93, "O2": -1.18, "O3": -1.16}, "mean_basin_volumes_Å3": {"Pb": 21.2, "Ta": 9.1, "V": 7.7, "O": 16.3}}, "structure": {"cell": {"a": 5.558, "c": 27.06}, "sites": [["Pb", "3a", 0, 0, 0], ["Ta", "6c", 0, 0, 0.1292], ["V", "6c", 0, 0, 0.3933], ["O", "6c", 0, 0, 0.3331], ["O", "9d", 0.5, 0, 0.5], ["O", "18h", 0.1609, 0.8391, 0.0793]], "relaxed_in": "r²SCAN", "starting_structure": "a calculated one from the Open Quantum Materials Database"}, "ground_state": {"method": "r²SCAN", "program": "our DFT code", "energy_above_hull_meV_per_atom": 12, "magnetic_order": "none"}, "notes_on_the_results": {"notes": ["The basins leave out 3% of the cell, where the density is under 0.001 electrons per bohr³."]}, "run_times": {"this_property": ["Our DFT code, r²SCAN single point with Bader charges (16 atoms, 196 k-points): 23 s on 4 vCPUs (AMD EPYC)."]}}